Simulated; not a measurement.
{"material": "amorphous SiO₂/largely crystalline HfO₂ with an oxide layer of Ba, at 3.6×10¹⁴ cations/cm²", "family": "thinner and thicker dipole layers between amorphous silica and largely crystalline hafnia", "design": {"dopant": "Ba", "codopant": null, "share": 50, "cations": 4}, "added_cations_1e14_per_cm2": {"Ba": 3.63}, "method": "Learned potentials made this structure. NEP89 quenched the two films, and PET-MAD relaxed them, and then, with every mass set to 25 u, melted the middle of the stack at 5000 K, held it at 3200 K for 4.5 ps, cooled it to 1400 K in 9 ps and then to 100 K, and relaxed it. r²SCAN at 500 eV (PAW, Γ point, dipole correction) then relaxed it for up to 12 steps, towards 0.12 eV/Å. Atoms tagged 0 stayed where the potentials put them, and those tagged 2 moved as one body. The undoped stacks' and crystalline oxides' values were calculated beforehand in the DFT code, with the same PAW files. A threshold shift is the vacuum step of a blank, which is the same stack with a layer of HfO₂, less this stack's. The blank's layer has as many cations as this one. What HSE06 adds to the blank is taken from a blank with eight. No cell was tested for whether bonds still join the silica to the hafnia.", "check_against_measurements": "At this dose the method failed its check. With La, Al and Y, mean shifts from the blank were 0.165 V off, where predicting no shift gives 0.166, though the three came out in the measured order. From the stack with no layer, which wasn't the check's zero, they were 0.05 V off. The measured values were interpolated or scaled from other doses, and the other elements and quantities are unchecked at this one. No measured shift was compared for Ba.", "limits": "There is no silicon channel, gate metal or fixed charge, and the layer was put at the interface by hand. The potentials have no explicit long-range electrostatics. PET-MAD's energies favour large dipoles more than r²SCAN's do, so it probably exaggerates differences between layers. The slab's free faces can set its gap. The melt's height is fixed by an assumed volume for each oxide, which the added thickness mostly repeats.", "note": "This is one small glass. Its step scatters from glass to glass by 0.6 to 1.2 V, depending on the layer, so only the mean of many is a prediction. A state's shares are as the DFT code divides it among the atoms, and another division would give other shares.", "zero_of_the_shifts": "The blank only adds HfO₂ to HfO₂, which should shift nothing, yet its vacuum step lies 0.21 ± 0.05 V from that of the stack with no layer, for an unknown cause. So the zero of these shifts is unsure by about that much, and those from the blank were mostly more negative than the measured ones.", "threshold_shift_of_all_cells_V": {"mean": -0.871, "standard_error": 0.087, "cells": 127, "mean_from_the_stack_with_no_layer": -0.658}, "r2SCAN": {"vacuum_step_hafnia_less_silica_eV": 0.322, "slab_gap_eV": 3.413, "highest_filled_state_shares": {"Si": 0.0, "O": 0.95, "Hf": 0.05, "Ba": 0.0}, "lowest_empty_state_shares": {"Si": 0.32, "O": 0.65, "Hf": 0.01, "Ba": 0.02}, "threshold_shift_V": -2.257, "largest_force_left_eV_per_angstrom": 0.105, "dopants": {"Ba": {"effective_coordination_number": 4.86, "oxygen_bond_angstrom": 2.628, "share_of_its_oxygens_on_Si": 0.4, "share_of_its_oxygens_on_Hf": 0.7}}, "Si_O_Si_bridges": 44, "oxygens_on_one_Si": 7, "O_O_bonds": 0}, "structure_from_the_learned_potentials": {"cell_angstrom": [10.5, 10.5, 28.0], "elements": "Si O O O O Si Si O O O Si O Si O O Si Si O Si Si O O O O O O O Si O O Si O O O O O O O Si O Si Si O O Si O Si O O O O Si O O O O Si O O O Si O O Si O O Si O O Si Si Si O Hf Hf O O O O O O O O Hf O Hf O O O O O Hf O Hf O Hf O O O O O Hf Hf O O Hf Hf O O O O O Hf Hf O O O O Hf Hf O O O O Hf Hf O O O O Hf Hf O O Hf Hf O Hf Hf O O O Hf O Ba Ba O O O Ba Ba O", "tags": "00000101101101110010101010110010110000110110010101101101111000011010010022122212111111222121212112212111221211122211112212211211122222211221221111111111", "positions_angstrom": [[2.89, 8.423, 5.715], [7.888, 6.806, 6.064], [8.286, 2.009, 7.042], [9.665, 8.575, 5.567], [4.387, 8.602, 5.14], [6.138, 0.886, 15.366], [6.776, 9.222, 8.597], [4.266, 3.489, 9.681], [0.088, 4.354, 12.444], [8.072, 8.752, 7.733], [8.471, 1.107, 13.239], [0.048, 5.898, 10.288], [1.938, 3.24, 6.782], [7.252, 0.052, 9.371], [9.071, 6.851, 13.161], [9.017, 5.446, 9.868], [1.843, 8.073, 8.257], [3.144, 2.26, 6.303], [7.665, 6.552, 12.43], [1.388, 6.0, 6.257], [6.112, 2.024, 10.508], [4.971, 0.527, 5.55], [2.184, 8.145, 9.83], [1.742, 9.541, 5.358], [8.965, 3.864, 10.357], [8.966, 5.626, 8.252], [7.951, 6.2, 10.792], [9.637, 3.22, 11.685], [0.643, 9.047, 7.715], [0.4, 2.81, 6.478], [10.344, 0.772, 10.043], [2.182, 4.626, 6.02], [4.274, 7.64, 11.372], [8.699, 2.735, 12.894], [7.006, 9.18, 5.305], [5.868, 2.868, 5.994], [1.496, 6.551, 7.789], [10.315, 5.756, 5.96], [2.99, 7.01, 10.67], [6.207, 8.157, 9.664], [8.16, 8.385, 6.139], [6.682, 0.551, 10.81], [7.96, 0.558, 11.771], [10.125, 0.452, 6.088], [8.85, 5.644, 6.628], [10.474, 9.826, 10.484], [0.329, 9.528, 6.178], [3.27, 5.803, 9.616], [4.987, 1.571, 8.054], [10.489, 1.956, 11.1], [2.009, 6.413, 11.884], [9.874, 1.693, 7.059], [9.728, 0.394, 13.782], [5.522, 10.036, 11.325], [2.157, 7.042, 5.28], [6.855, 5.472, 13.282], [5.69, 8.41, 11.189], [1.963, 4.022, 10.87], [6.748, 7.935, 12.281], [5.635, 9.435, 7.47], [4.702, 1.822, 6.461], [6.578, 3.609, 8.356], [3.113, 8.473, 7.332], [0.995, 5.221, 11.399], [7.313, 8.746, 17.139], [1.97, 3.516, 8.367], [2.867, 4.217, 9.541], [10.328, 1.296, 8.544], [8.047, 4.34, 6.164], [5.518, 2.66, 9.15], [7.188, 3.207, 6.886], [5.518, 9.542, 5.857], [3.487, 2.109, 21.032], [10.486, 0.639, 22.425], [1.659, 7.435, 17.527], [6.983, 2.109, 21.037], [5.232, 4.596, 22.802], [5.238, 7.038, 22.853], [2.118, 1.746, 15.414], [5.239, 9.846, 22.798], [10.358, 3.492, 17.111], [8.606, 0.708, 18.936], [10.403, 1.015, 17.199], [3.525, 10.04, 18.77], [5.186, 8.786, 19.127], [0.006, 4.838, 18.703], [10.484, 4.637, 20.845], [10.481, 7.36, 21.04], [10.492, 9.888, 20.841], [6.914, 0.908, 16.842], [1.739, 9.843, 22.796], [3.127, 10.433, 15.434], [3.484, 4.638, 20.847], [3.507, 5.004, 18.624], [10.485, 2.112, 21.039], [6.988, 4.965, 18.638], [2.358, 9.275, 14.194], [3.485, 7.358, 21.042], [8.733, 4.596, 22.801], [8.766, 6.005, 19.074], [6.989, 7.356, 21.034], [1.653, 2.126, 17.453], [8.814, 7.448, 17.624], [10.487, 6.224, 17.082], [1.739, 1.785, 22.849], [3.488, 0.639, 22.423], [5.199, 2.296, 17.633], [8.731, 7.041, 22.86], [3.54, 1.003, 17.344], [5.154, 10.116, 15.169], [8.815, 3.445, 19.192], [3.491, 9.883, 20.842], [6.985, 5.89, 22.429], [8.733, 3.226, 21.327], [5.264, 5.969, 18.49], [1.78, 8.693, 19.192], [5.221, 3.559, 19.205], [1.699, 0.707, 18.933], [6.984, 0.641, 22.428], [8.734, 8.476, 21.325], [8.751, 8.718, 19.246], [1.732, 4.593, 22.801], [8.739, 9.849, 22.793], [3.081, 6.165, 16.83], [8.744, 2.19, 17.63], [1.734, 8.474, 21.325], [10.478, 8.72, 17.244], [3.04, 9.019, 16.965], [3.494, 3.523, 17.226], [5.233, 1.79, 22.855], [5.234, 3.229, 21.327], [5.238, 8.474, 21.326], [1.729, 7.035, 22.855], [6.986, 9.886, 20.844], [10.48, 5.889, 22.43], [6.923, 9.945, 18.694], [1.725, 6.036, 19.01], [1.736, 3.227, 21.325], [3.482, 5.888, 22.432], [1.656, 3.472, 19.096], [8.733, 1.789, 22.854], [6.986, 4.634, 20.846], [10.461, 10.111, 18.716], [7.506, 6.053, 16.868], [0.258, 8.824, 12.914], [8.721, 4.859, 14.876], [5.17, 2.195, 15.474], [7.179, 1.119, 14.19], [7.043, 3.406, 17.281], [3.37, 3.836, 14.732], [5.33, 7.456, 16.211], [5.358, 0.785, 18.951]]}, "structure_after_r2SCAN": {"cell_angstrom": [10.5, 10.5, 28.0], "elements": "Si O O O O Si Si O O O Si O Si O O Si Si O Si Si O O O O O O O Si O O Si O O O O O O O Si O Si Si O O Si O Si O O O O Si O O O O Si O O O Si O O Si O O Si O O Si Si Si O Hf Hf O O O O O O O O Hf O Hf O O O O O Hf O Hf O Hf O O O O O Hf Hf O O Hf Hf O O O O O Hf Hf O O O O Hf Hf O O O O Hf Hf O O O O Hf Hf O O Hf Hf O Hf Hf O O O Hf O Ba Ba O O O Ba Ba O", "tags": "00000101101101110010101010110010110000110110010101101101111000011010010022122212111111222121212112212111221211122211112212211211122222211221221111111111", "positions_angstrom": [[2.89, 8.423, 5.715], [7.888, 6.806, 6.064], [8.286, 2.009, 7.042], [9.665, 8.575, 5.567], [4.387, 8.602, 5.14], [5.884, 0.975, 15.158], [6.776, 9.222, 8.597], [4.259, 3.513, 9.652], [0.102, 4.346, 12.449], [8.072, 8.752, 7.733], [8.312, 1.128, 13.221], [0.042, 5.901, 10.286], [1.938, 3.24, 6.782], [7.223, 0.074, 9.338], [8.994, 6.747, 13.118], [9.016, 5.443, 9.864], [1.843, 8.073, 8.257], [3.144, 2.26, 6.303], [7.6, 6.5, 12.353], [1.388, 6.0, 6.257], [6.082, 2.033, 10.508], [4.971, 0.527, 5.55], [2.183, 8.154, 9.823], [1.742, 9.541, 5.358], [8.971, 3.871, 10.378], [8.966, 5.626, 8.252], [7.926, 6.232, 10.71], [9.638, 3.215, 11.707], [0.643, 9.047, 7.715], [0.4, 2.81, 6.478], [10.328, 0.771, 10.052], [2.182, 4.626, 6.02], [4.26, 7.668, 11.379], [8.69, 2.73, 12.9], [7.006, 9.18, 5.305], [5.868, 2.868, 5.994], [1.496, 6.551, 7.789], [10.315, 5.756, 5.96], [2.973, 7.031, 10.69], [6.184, 8.174, 9.659], [8.16, 8.385, 6.139], [6.679, 0.568, 10.788], [8.009, 0.599, 11.676], [10.125, 0.452, 6.088], [8.85, 5.644, 6.628], [10.477, 9.815, 10.454], [0.329, 9.528, 6.178], [3.26, 5.821, 9.631], [4.987, 1.571, 8.054], [10.487, 1.951, 11.112], [1.994, 6.418, 11.889], [9.874, 1.693, 7.059], [9.425, 0.332, 13.935], [5.535, 10.054, 11.327], [2.157, 7.042, 5.28], [6.73, 5.396, 13.08], [5.68, 8.428, 11.191], [1.955, 4.03, 10.863], [6.753, 7.934, 12.253], [5.635, 9.435, 7.47], [4.702, 1.822, 6.461], [6.578, 3.609, 8.356], [3.113, 8.473, 7.332], [0.985, 5.226, 11.4], [7.064, 8.817, 16.966], [1.97, 3.516, 8.367], [2.858, 4.238, 9.542], [10.328, 1.296, 8.544], [8.047, 4.34, 6.164], [5.508, 2.671, 9.149], [7.188, 3.207, 6.886], [5.518, 9.542, 5.857], [3.225, 2.171, 20.856], [10.224, 0.701, 22.249], [1.394, 7.484, 17.356], [6.72, 2.171, 20.86], [4.969, 4.658, 22.626], [4.975, 7.099, 22.676], [1.859, 1.819, 15.248], [4.976, 9.908, 22.622], [10.09, 3.548, 16.938], [8.339, 0.765, 18.767], [10.151, 1.071, 17.056], [3.262, 10.094, 18.592], [4.924, 8.847, 18.93], [-0.261, 4.898, 18.534], [10.221, 4.699, 20.668], [10.219, 7.422, 20.863], [10.229, 9.95, 20.664], [6.695, 0.984, 16.602], [1.477, 9.905, 22.62], [2.88, 10.513, 15.259], [3.222, 4.699, 20.67], [3.233, 5.054, 18.466], [10.222, 2.173, 20.862], [6.723, 5.022, 18.476], [2.156, 9.36, 13.979], [3.222, 7.42, 20.866], [8.47, 4.658, 22.624], [8.504, 6.072, 18.898], [6.727, 7.418, 20.857], [1.396, 2.178, 17.297], [8.551, 7.515, 17.452], [10.218, 6.271, 16.89], [1.476, 1.847, 22.672], [3.225, 0.701, 22.247], [4.941, 2.362, 17.451], [8.468, 7.103, 22.683], [3.286, 1.064, 17.17], [4.9, 10.202, 14.983], [8.551, 3.508, 19.014], [3.228, 9.945, 20.665], [6.723, 5.952, 22.253], [8.471, 3.288, 21.151], [4.993, 6.023, 18.325], [1.522, 8.756, 19.007], [4.957, 3.617, 19.022], [1.45, 0.768, 18.768], [6.721, 0.703, 22.251], [8.472, 8.538, 21.148], [8.499, 8.776, 19.066], [1.47, 4.655, 22.624], [8.476, 9.911, 22.616], [2.798, 6.2, 16.645], [8.482, 2.232, 17.47], [1.472, 8.536, 21.148], [10.222, 8.776, 17.062], [2.766, 9.082, 16.776], [3.238, 3.578, 17.06], [4.97, 1.851, 22.678], [4.971, 3.29, 21.151], [4.975, 8.536, 21.149], [1.466, 7.097, 22.678], [6.723, 9.948, 20.668], [10.218, 5.951, 22.254], [6.667, 10.001, 18.529], [1.451, 6.104, 18.842], [1.473, 3.289, 21.148], [3.219, 5.95, 22.256], [1.404, 3.543, 18.913], [8.47, 1.851, 22.678], [6.724, 4.696, 20.669], [10.207, 10.163, 18.547], [7.233, 6.113, 16.703], [0.008, 8.85, 12.921], [8.512, 4.839, 14.87], [4.919, 2.284, 15.277], [6.858, 1.206, 13.903], [6.784, 3.471, 17.113], [3.083, 3.94, 14.608], [5.06, 7.532, 16.114], [5.128, 0.851, 18.746]]}, "run_times": ["melt and quench of 2 cells with the learned potential PET-MAD, 64 runs (152 atoms): 2,449 to 5,325 s each on 4 vCPUs (AMD EPYC, Intel Xeon).", "r²SCAN relaxation, 127 runs (152 atoms): 85 to 1,193 s each on 16 vCPUs (AMD EPYC, Intel Xeon).", "HSE06 single point, 4 runs (152 atoms): 328 to 542 s each on 16 vCPUs (AMD EPYC)."]}